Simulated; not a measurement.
{"formula": "C34H22F4", "space_group": "P-1", "property": "refractive index and optical absorption", "method": {"name": "r²SCAN+rVV10 by independent particles, moved to HSE06's gap, without excitons, local fields, phonons or spin–orbit coupling", "program": "dft", "known_error": "In our tests on three crystals of molecules or rare-gas atoms the refractive index was 6 to 9% too high, partly because their relaxed cells are denser than the measured ones."}, "notes": ["Local fields, which are strong in a molecule or a molecular ion, would lower the index most along its bonds, and can halve the birefringence.", "The onsets rest on HSE06's gap, which is too narrow in such crystals, and leave out excitons, which lower a real edge and so take back much of that error, or reverse it. In our two tests, that gap lay 0.3 and 0.4 eV above the measured edge of absorption.", "Coordinates of k are in the reciprocal axes of the conventional cell.", "The remaining notes are on the crystal's structure and ground state.", "In a crystal of molecules, the gap in r²SCAN+rVV10 was typically 35 to 45% narrower than by G₀W₀ in our tests."], "values": {"refractive_index_at_long_wavelengths": 1.89, "electronic_permittivity": 3.58, "refractive_index_at_589_nm": 2.02, "refractive_index_at_589_nm_by_polarisation": {"at 4° from b": 1.71, "at 45° from a": 1.99, "at 38° from c": 2.31}, "birefringence_at_long_wavelengths": 0.422, "birefringence_at_589_nm": 0.597, "abbe_number": 6.2, "onset_of_direct_absorption_at_1_per_μm_eV": 2.86, "onset_above_band_gap_eV": 0.12, "onset_of_direct_absorption_at_10_per_μm_eV": 2.92, "direct_absorption_at_589_nm_per_μm": 0, "efficiency_of_an_ideal_solar_cell_0.5_μm_thick_by_direct_absorption_percent": 6.0}, "structure": {"cell": {"a": 7.927, "b": 8.148, "c": 10.697, "alpha": 67.91, "beta": 90.13, "gamma": 68.83}, "sites": [["C", "2i", 0.0025, 0.3072, 0.4709], ["C", "2i", 0.0531, 0.9314, 0.3363], ["C", "2i", 0.1178, 0.7489, 0.4437], ["C", "2i", 0.129, 0.9492, 0.6834], ["C", "2i", 0.1322, 0.2328, 0.998], ["C", "2i", 0.1837, 0.1814, 0.4974], ["C", "2i", 0.225, 0.2914, 0.0721], ["C", "2i", 0.2054, 0.189, 0.8908], ["C", "2i", 0.2536, 0.0007, 0.6036], ["C", "2i", 0.3083, 0.6561, 0.2261], ["C", "2i", 0.3128, 0.6195, 0.4698], ["C", "2i", 0.3685, 0.7059, 0.1053], ["C", "2i", 0.3888, 0.3078, 0.0379], ["C", "2i", 0.3674, 0.2082, 0.8553], ["C", "2i", 0.4063, 0.5871, 0.3636], ["C", "2i", 0.4077, 0.5326, 0.6023], ["C", "2i", 0.4602, 0.2715, 0.9269], ["H", "2i", 0.0048, 0.2191, 0.0247], ["H", "2i", 0.0436, 0.5529, 0.6138], ["H", "2i", 0.1438, 0.9809, 0.2705], ["H", "2i", 0.1369, 0.1371, 0.8357], ["H", "2i", 0.1697, 0.325, 0.1563], ["H", "2i", 0.1702, 0.6589, 0.223], ["H", "2i", 0.2787, 0.7314, 0.0172], ["H", "2i", 0.3362, 0.5648, 0.6816], ["H", "2i", 0.3958, 0.9044, 0.621], ["H", "2i", 0.4245, 0.1706, 0.7732], ["H", "2i", 0.4619, 0.3524, 0.0962], ["F", "2i", 0.1889, 0.7719, 0.7862], ["F", "2i", 0.299, 0.2365, 0.4147]], "relaxed_in": "r²SCAN+rVV10", "starting_structure": "a measured one from the Crystallography Open Database"}, "ground_state": {"method": "r²SCAN+rVV10", "program": "dft", "energy_above_hull_meV_per_atom": 216, "magnetic_order": "none"}, "notes_on_the_results": {"notes": ["Every transition is moved up by 0.61 eV, which makes the least direct gap 2.86 eV, as in HSE06. The band gap in HSE06 is 2.74 eV, and without phonons nothing is absorbed between the two.", "The transition across r²SCAN+rVV10's least direct gap, at the zone-boundary point k = (0, 0.5, 0), is allowed: its Kane energy 2|p|²/m is 1.30 eV, as a mean over polarisations.", "Some polarisation reaches 1 per μm at 2.86 eV, and at 3.67 eV all of them do, a spread of 0.81 eV. The first polarisation lies at 29° from c and the last at 34° from a, 89° apart.", "Up to 10 eV, the mean ε₂, smoothed by 0.1 eV, has peaks of 3.1 at 3.1 eV, 1.5 at 4.0 eV, 5.3 at 4.6 eV and 4.1 at 6.0 eV.", "Sunlight (AM1.5G) offers 3.6 mA/cm² above the band gap of 2.74 eV, of which a film 500 nm thick on a mirror, with no reflection at its front, absorbs 2.7 by direct transitions. With only the radiative loss of a perfect absorber with that gap, a film's efficiency would be 6.0%.", "The remaining notes are on the crystal's structure and ground state.", "Its volume ends 7% smaller and its cell's b ends 7% shorter than in the measured structure from which it began. The calculation leaves out thermal and zero-point expansion."]}, "run_times": {"this_property": ["HSE06 single point with band energies (60 atoms, 18 k-points, bands at 6 k-points): 70 s on 32 vCPUs (Intel Xeon).", "r²SCAN+rVV10 single point with independent-particle optics (60 atoms, 36 k-points, 237 bands, k·p interpolation between the k-points): 67 s on 16 vCPUs (Intel Xeon).", "r²SCAN+rVV10 single point with independent-particle optics (60 atoms, 36 k-points, 1 k-point for the optics, 78 empty bands): 34 s on 16 vCPUs (Intel Xeon).", "Together these used 64 vCPU-minutes."]}}